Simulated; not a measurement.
{"formula": "La2Ag4Al5", "space_group": "Immm", "property": "optical response and colour of a metal", "method": {"name": "r²SCAN", "program": "dft", "known_error": "In our tests on 21 metals, its reflectance near 633 nm missed the measured one by 4 percentage points in the median, but by 19 to 28 in copper, TiN and AuAl₂, and in an earlier test by 38 in VN."}, "notes": ["The spectrum is that of independent particles, without local fields or spin–orbit coupling. The free electrons' damping isn't calculated, but taken as 0.1 eV. The transitions between bands are smeared by 0.1 eV, and their lifetimes, which would smooth peaks and dips, are left out.", "A reflectance is a flat surface's at normal incidence, and the colour is that of its mirror reflection in daylight. They and ε are means over polarisations. The film is free-standing and has that mean ε, and the sunlight is AM1.5G. The sphere is far smaller than the wavelength, and a value for a range is a mean over photon energy.", "r²SCAN puts the filled d bands of Ag too high, so any transitions from them begin too low, in a true metal by some tenths of an eV. r²SCAN misplaces the f levels of La, so the transitions from or to them are unreliable.", "The lowest plasmon is taken as the first energy at which ε₁ rises through zero with an ε₂ under 2, or under 5 if that zero is sharp. The strongest peak of energy loss can lie far higher. Over 8 eV ε₁ often grazes zero, so the plasmon can be many eV wide, and another zero could have counted. Its energy hasn't been tested against measurement."], "values": {"unscreened_plasma_energy_of_free_electrons_eV": 3.25, "least_unscreened_plasma_energy_over_polarisations_eV": 2.64, "polarisation_of_plasmon_and_onset": "along b", "lowest_plasmon_eV": 12.02, "interband_onset_eV": null, "reflectance_percent": {"450 nm": 58, "550 nm": 57, "633 nm": 56, "650 nm": 56}, "permittivity_at_633_nm": {"ε1": -1.3, "ε2": 22}, "interband_ε2": {"0.5 eV": 50, "0.75 eV": 48, "1 eV": 45, "1.25 eV": 34, "1.5 eV": 24, "2 eV": 22, "3 eV": 12, "5 eV": 6.7}, "plasmonic_quality_−ε1/ε2_at_633_nm": 0.06, "colour_CIELAB": {"L*": 80, "a*": 0, "b*": -1, "C*": 1}, "sunlight_absorbed_by_an_opaque_piece_percent": 40, "daylight_through_a_10_nm_film_percent": 21, "width_of_hyperbolic_range_eV": 0.0, "absorption_of_a_small_sphere_in_water_um2_per_um3": {"400 to 700 nm": 15, "700 to 1350 nm": 4.9}, "mean_interband_ε2_from_800_to_2500_nm": 40}, "structure": {"cell": {"a": 5.506, "b": 8.848, "c": 9.576}, "sites": [["La", "4g", 0, 0.236, 0], ["Ag", "8l", 0, 0.2444, 0.3338], ["Al", "2b", 0, 0.5, 0.5], ["Al", "8m", 0.2508, 0, 0.2549]], "relaxed_in": "r²SCAN", "starting_structure": "a calculated one from the Alexandria database"}, "ground_state": {"method": "r²SCAN", "program": "dft", "energy_above_hull_meV_per_atom": 74, "magnetic_order": "none"}, "notes_on_the_results": {"notes": ["The free electrons' plasma energy is 3.25 eV (3.4 along a, 3.6 along b and 2.6 along c). The plasmon is given for light polarised along b, where the crystal conducts best. That polarisation's ε₁ first rises through zero at 0.66 eV, but with an ε₂ of 42 that is too damped to count as a plasmon. The lowest zero that is sharp, or has little loss, is the plasmon at 12.02 eV.", "For light polarised along b, the ε₂ of the transitions between bands is already over 1 at 0.3 eV, the lowest energy that is looked at, so no onset is given. A clear window, in which it stays under 1 just above the plasmon, is looked for only where the plasmon lies under 5 eV.", "At 633 nm, depending on the polarisation, it reflects 60% along a, 56% along b and 52% along c, a contrast of 8 points.", "The absorption of a small sphere of it in water has no strong, clear peak between 0.5 and 5 eV, but rises to 81 μm² per μm³ by 5 eV. The sphere's plasmon needs ε₁ near −3.5 and a small ε₂.", "From 0.32 eV to 0.66 eV, ε₁ is negative for one polarisation and positive for another, and that is the widest of several such stretches. But to count as hyperbolic it has to be larger in size than ε₂ in both, and no such range is 0.05 eV wide. Within that stretch it comes nearest at 0.57 eV, where ε is 12 + 48i along a, −9.9 + 44i along b and 3.5 + 63i along c."]}, "run_times": {"this_property": ["r²SCAN single point with independent-particle optics (11 atoms, 288 k-points, 144-point k-mesh for the optics, 149 bands, k·p interpolation between the k-points): 2.0 min on 4 vCPUs (AMD EPYC)."]}}